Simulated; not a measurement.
{"material": "amorphous Y₀.₈Si₀.₂O₁.₆ on monolayer WSe₂", "family": "amorphous insulators on monolayer channels", "design": {"channel": "WSe2", "host": "Y", "guest": "Si", "share": 0.2, "nitrogen": 0}, "what": "one cell of amorphous Y₀.₈Si₀.₂O₁.₆", "formula": "Y32O64Si8", "method": "Quenched from the melt with the learned potential PET-MAD, which also gave the vibrations, and relaxed with its cell in r²SCAN (our DFT code). The gap with vibrations is from one snapshot, so its difference from the gap at rest is noisy. A gap is at Γ. It passes over one filled level for every 20 anions, and up to as many empty ones that are spread over fewer than ten atoms. The optical permittivity is from r²SCAN in VASP.", "check_against_measurements": {"summary": "This method failed its check, against 20 barriers for holes by photoemission on MoS₂ and WS₂ of one or more layers. A change of insulator was 1.31 eV off (root mean square), where 0.5 was allowed and predicting no change gives 1.28. The values were 1.0 eV off, and the worst, one each of TiO₂ and ZnO, 2.5 eV. Three changes of channel on silica were 0.95 eV off, against 0.57. Six conduction edges by internal photoemission were from 0.4 eV too low to 1.4 eV too high. These figures are from before hydrogen was tethered to the anions in the melt. The channel's gap, which the barrier for electrons subtracts, is unchecked, as are the density, the permittivity and the bonds.", "properties": {}}, "caveats": ["By our own rule, a cell is partly crystallised if its cations' strongest Bragg peak is over half a perfect crystal's. Glassy ones have 0.15 to 0.4 of it, and some lie between.", "The hybrid's gaps of these glasses can miss those of real films by about 2 eV either way. Silica's is 9.9 eV against a measured 8.9 (Afanas'ev and Stesmans, 2000)."], "quench_ps": 13.8, "partly_crystallised": false, "density_g_cm3": 4.431, "optical_permittivity_zz": 3.385, "gap_ev": {"r2scan": 4.294, "hse06": 5.314, "dielectric_dependent_pbe0": 6.459, "dielectric_dependent_pbe0_with_vibrations": 6.238}, "cations": {"Si": {"anions_around": 4.0, "median_bond_angstrom": 1.635}, "Y": {"anions_around": 6.438, "median_bond_angstrom": 2.307}}, "largest_force_left_ev_angstrom": 0.044, "structure_from_learned_potential": {"lattice_angstrom": [[11.552, 0.0, 0.0], [0.0, 11.552, 0.0], [0.0, 0.0, 11.552]], "sites_fractional": [["Si", 0.5126, 0.8228, 0.3999], ["O", 0.948, 0.0964, 0.213], ["O", 0.7144, 0.3835, 0.8608], ["Y", 0.5495, 0.6905, 0.6678], ["Y", 0.7073, 0.9326, 0.5326], ["O", 0.0777, 0.3524, 0.1141], ["O", 0.5759, 0.1015, 0.5739], ["Y", 0.8918, 0.3713, 0.7826], ["O", 0.4192, 0.91, 0.3435], ["O", 0.2357, 0.9116, 0.1627], ["O", 0.9396, 0.6589, 0.4613], ["Y", 0.8258, 0.1935, 0.3343], ["O", 0.27, 0.8192, 0.5733], ["O", 0.0803, 0.5515, 0.2355], ["Y", 0.7229, 0.2394, 0.0008], ["Si", 0.2915, 0.2141, 0.1187], ["Y", 0.0401, 0.181, 0.063], ["O", 0.6471, 0.8491, 0.361], ["Si", 0.288, 0.691, 0.6245], ["Y", 0.8558, 0.7794, 0.7246], ["O", 0.9689, 0.894, 0.5978], ["Si", 0.7921, 0.4508, 0.1917], ["Y", 0.5591, 0.0557, 0.7719], ["O", 0.3742, 0.0154, 0.7195], ["O", 0.7008, 0.1511, 0.8414], ["O", 0.5398, 0.551, 0.8267], ["O", 0.7843, 0.7476, 0.9033], ["Y", 0.7257, 0.5667, 0.9186], ["O", 0.9744, 0.876, 0.8368], ["O", 0.0304, 0.7051, 0.0731], ["O", 0.0293, 0.9996, 0.9963], ["O", 0.2387, 0.1557, 0.5972], ["Y", 0.0633, 0.0623, 0.5964], ["Y", 0.2133, 0.7396, 0.0977], ["O", 0.7873, 0.0247, 0.3949], ["Y", 0.74, 0.9647, 0.2183], ["O", 0.619, 0.5198, 0.5848], ["O", 0.9692, 0.1941, 0.4633], ["Y", 0.8547, 0.0516, 0.8481], ["Si", 0.9845, 0.3009, 0.5541], ["O", 0.7534, 0.9539, 0.7204], ["Si", 0.0911, 0.9437, 0.8815], ["Y", 0.5409, 0.2551, 0.2388], ["Y", 0.9087, 0.8316, 0.0208], ["Y", 0.6395, 0.697, 0.2184], ["O", 0.546, 0.8254, 0.7927], ["Y", 0.5552, 0.3826, 0.7415], ["O", 0.6829, 0.3759, 0.1423], ["O", 0.386, 0.6108, 0.5619], ["Y", 0.0509, 0.5145, 0.0369], ["Y", 0.1102, 0.9955, 0.2743], ["Y", 0.8045, 0.5635, 0.5501], ["Y", 0.3475, 0.996, 0.522], ["O", 0.4922, 0.4417, 0.2724], ["O", 0.0346, 0.458, 0.8536], ["O", 0.3374, 0.6883, 0.7582], ["O", 0.8109, 0.7875, 0.1806], ["O", 0.1919, 0.1758, 0.2123], ["O", 0.2843, 0.3701, 0.7167], ["O", 0.4122, 0.1444, 0.1441], ["O", 0.1616, 0.9842, 0.4549], ["O", 0.6857, 0.1482, 0.1802], ["O", 0.2851, 0.4283, 0.3504], ["O", 0.1597, 0.6335, 0.6239], ["O", 0.3434, 0.5793, 0.1647], ["O", 0.8351, 0.5721, 0.7405], ["O", 0.7746, 0.9739, 0.0048], ["Y", 0.9433, 0.6741, 0.2707], ["O", 0.2273, 0.5752, 0.9583], ["O", 0.7242, 0.7419, 0.5941], ["Y", 0.4224, 0.6002, 0.9784], ["Y", 0.4948, 0.5112, 0.4492], ["O", 0.3901, 0.7765, 0.0146], ["O", 0.1885, 0.8533, 0.9175], ["O", 0.5061, 0.6848, 0.3648], ["O", 0.8502, 0.5107, 0.0746], ["O", 0.4723, 0.2287, 0.8048], ["O", 0.5857, 0.8739, 0.1478], ["O", 0.3396, 0.3491, 0.139], ["O", 0.641, 0.254, 0.4053], ["O", 0.0533, 0.8188, 0.31], ["O", 0.7586, 0.5571, 0.2815], ["Y", 0.1914, 0.5207, 0.7805], ["Y", 0.3625, 0.8677, 0.8397], ["O", 0.8742, 0.3845, 0.5766], ["O", 0.5118, 0.8509, 0.5394], ["O", 0.4262, 0.1757, 0.4125], ["O", 0.1236, 0.0431, 0.7884], ["Y", 0.6235, 0.8465, 0.9643], ["O", 0.8998, 0.2275, 0.9393], ["Y", 0.0871, 0.3843, 0.2957], ["Y", 0.4159, 0.9523, 0.1335], ["Y", 0.2901, 0.182, 0.7914], ["Si", 0.3569, 0.4578, 0.2308], ["O", 0.6024, 0.6486, 0.0405], ["O", 0.4829, 0.9853, 0.9455], ["O", 0.0971, 0.3696, 0.5047], ["O", 0.9957, 0.2347, 0.6803], ["Si", 0.538, 0.2101, 0.4923], ["O", 0.8828, 0.37, 0.2661], ["O", 0.2385, 0.1928, 0.9895], ["Y", 0.0804, 0.7875, 0.4956], ["Y", 0.2825, 0.3188, 0.5319], ["O", 0.4867, 0.3277, 0.559]]}, "structure_after_r2scan": {"lattice_angstrom": [[11.97, -0.212, 0.316], [-0.212, 11.384, 0.351], [0.316, 0.351, 11.282]], "sites_fractional": [["Si", 0.517, 0.814, 0.3999], ["O", 0.8676, 0.1446, 0.1627], ["O", 0.7412, 0.3864, 0.904], ["Y", 0.5504, 0.6627, 0.6742], ["Y", 0.6904, 0.9327, 0.5326], ["O", 0.0305, 0.3573, 0.1221], ["O", 0.5777, 0.1021, 0.5679], ["Y", 0.8959, 0.3822, 0.7894], ["O", 0.4343, 0.9057, 0.3395], ["O", 0.2595, 0.9045, 0.1665], ["O", 0.948, 0.6595, 0.4664], ["Y", 0.805, 0.2237, 0.3271], ["O", 0.2898, 0.7923, 0.5346], ["O", 0.0919, 0.5616, 0.2285], ["Y", 0.7491, 0.2146, 0.0206], ["Si", 0.2757, 0.2191, 0.1112], ["Y", 0.0314, 0.1917, 0.0479], ["O", 0.6482, 0.8525, 0.3603], ["Si", 0.3076, 0.6644, 0.5985], ["Y", 0.8601, 0.7835, 0.7235], ["O", 0.9984, 0.8793, 0.6084], ["Si", 0.7819, 0.4645, 0.2265], ["Y", 0.5556, 0.0784, 0.7678], ["O", 0.3821, 0.0086, 0.7106], ["O", 0.7048, 0.1906, 0.8039], ["O", 0.5548, 0.525, 0.8429], ["O", 0.7953, 0.7534, 0.9114], ["Y", 0.7241, 0.5701, 0.9334], ["O", 0.9739, 0.9149, 0.8413], ["O", 0.0264, 0.7217, 0.0731], ["O", 0.0546, 0.9934, 0.0277], ["O", 0.2491, 0.1659, 0.5902], ["Y", 0.0923, 0.0564, 0.6057], ["Y", 0.2126, 0.7256, 0.1156], ["O", 0.7698, 0.046, 0.392], ["Y", 0.7334, 0.9807, 0.2144], ["O", 0.6311, 0.4994, 0.6002], ["O", 0.9597, 0.2257, 0.4228], ["Y", 0.8487, 0.0743, 0.8046], ["Si", 0.968, 0.2897, 0.5469], ["O", 0.7337, 0.9466, 0.7283], ["Si", 0.0968, 0.9574, 0.892], ["Y", 0.5146, 0.2422, 0.2302], ["Y", 0.9073, 0.8493, 0.0258], ["Y", 0.6548, 0.7038, 0.2175], ["O", 0.5332, 0.7626, 0.8262], ["Y", 0.6012, 0.365, 0.7618], ["O", 0.7187, 0.3497, 0.1767], ["O", 0.3994, 0.5715, 0.5518], ["Y", 0.0382, 0.5313, 0.0407], ["Y", 0.1429, 0.9863, 0.2642], ["Y", 0.8076, 0.5625, 0.5532], ["Y", 0.3579, 0.9894, 0.5112], ["O", 0.4709, 0.4254, 0.2727], ["O", 0.0295, 0.4752, 0.859], ["O", 0.3445, 0.6769, 0.7374], ["O", 0.8225, 0.805, 0.2002], ["O", 0.1674, 0.1837, 0.205], ["O", 0.2612, 0.3667, 0.7331], ["O", 0.3813, 0.1383, 0.1396], ["O", 0.1796, 0.9793, 0.452], ["O", 0.6252, 0.1242, 0.154], ["O", 0.2584, 0.4132, 0.3441], ["O", 0.1809, 0.6045, 0.6077], ["O", 0.3437, 0.5805, 0.1686], ["O", 0.8344, 0.5758, 0.7449], ["O", 0.7782, 0.9997, 0.9865], ["Y", 0.9538, 0.6777, 0.2719], ["O", 0.2184, 0.5835, 0.9707], ["O", 0.7276, 0.7407, 0.6001], ["Y", 0.4355, 0.6091, 0.9827], ["Y", 0.5387, 0.4881, 0.4368], ["O", 0.3808, 0.7788, 0.0212], ["O", 0.189, 0.8597, 0.8983], ["O", 0.5152, 0.6783, 0.3624], ["O", 0.8284, 0.5571, 0.1165], ["O", 0.472, 0.2348, 0.8071], ["O", 0.6, 0.8693, 0.1323], ["O", 0.3286, 0.3528, 0.1301], ["O", 0.6272, 0.2775, 0.3968], ["O", 0.0763, 0.8103, 0.306], ["O", 0.7042, 0.5384, 0.3215], ["Y", 0.1967, 0.5241, 0.7946], ["Y", 0.3663, 0.853, 0.8356], ["O", 0.8707, 0.3779, 0.5896], ["O", 0.5137, 0.8349, 0.5441], ["O", 0.4417, 0.1521, 0.3994], ["O", 0.1349, 0.0679, 0.7995], ["Y", 0.6383, 0.8562, 0.9438], ["O", 0.9139, 0.2217, 0.9109], ["Y", 0.0751, 0.381, 0.3023], ["Y", 0.4337, 0.948, 0.1259], ["Y", 0.2948, 0.1854, 0.7874], ["Si", 0.3448, 0.4516, 0.232], ["O", 0.5995, 0.645, 0.0502], ["O", 0.4952, 0.9774, 0.9283], ["O", 0.087, 0.3612, 0.5242], ["O", 0.9617, 0.186, 0.6559], ["Si", 0.5305, 0.2104, 0.4867], ["O", 0.882, 0.4241, 0.31], ["O", 0.2275, 0.2108, 0.9809], ["Y", 0.0994, 0.7732, 0.4965], ["Y", 0.2709, 0.3541, 0.5429], ["O", 0.4687, 0.3179, 0.5508]]}, "run_times": ["r²SCAN and HSE06 on the channel in our DFT code, 2 runs (3 to 12 atoms): 24 to 45 s each on 16 vCPUs (AMD EPYC, Intel Xeon).", "melt, quench and vibrations of the glass with PET-MAD, 6 runs (104 atoms): 2,905 to 3,006 s each on 4 vCPUs (AMD EPYC).", "r²SCAN relaxation of the glass in our DFT code, 6 runs (104 atoms): 149 to 583 s each on 16 vCPUs (AMD EPYC, Intel Xeon).", "levels of the glass in our DFT code, once with HSE06 and twice with dielectric-dependent PBE0, 6 runs (104 atoms): 224 to 432 s each on 16 vCPUs (AMD EPYC, Intel Xeon).", "melt and quench of the film with PET-MAD, 16 runs (129 atoms): 1,687 to 2,812 s each on 4 vCPUs (AMD EPYC).", "relaxation of the sheet on the film with PET-MAD and D3, 16 runs (165 atoms): 199 to 352 s each on 4 vCPUs (Intel Xeon).", "r²SCAN+rVV10 relaxation of the stack in our DFT code, 16 runs (165 atoms): 76 to 188 s each on 16 vCPUs (AMD EPYC)."]}